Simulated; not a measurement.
{"formula": "Rb3Cd2CrCl9", "space_group": "C2/m", "property": "magnetic ground state among collinear orders", "method": {"name": "r²SCAN+U+rVV10 (U = 1 eV on Cr)", "program": "dft", "known_error": "On oxides and halides with a U in our tests, it told rightly whether a magnet has a net moment or is an antiferromagnet in 158 of 184, missed measured ordered moments by 0.3 μB on average, and gave an order to 10 of 11 that really have none. Its competing phases and elements may have used any of our builds. Put on one zero, their energies agreed within 0.13 meV per atom in nine of ten, but about one magnetic run in fifty ended in another state."}, "notes": ["The moments are spins alone, and a site's is that within a sphere whose radius is about 0.4 of its atom's shortest bond.", "In our tests on five chlorides and bromides, the gap in r²SCAN with a U was up to 1.5 eV too narrow.", "With a U, an order of the d orbitals can distort a crystal far more than it really does."], "caution": "Some of these results are doubtful; see the notes after them.", "structure": {"cell": {"a": 12.662, "b": 7.162, "c": 8.858, "beta": 90.85}, "sites": [["Rb", "2a", 0, 0, 0], ["Rb", "4i", 0.3301, 0, 0.6773], ["Cd", "4i", 0.3368, 0, 0.1748], ["Cr", "2c", 0, 0, 0.5], ["Cl", "2b", 0, 0.5, 0], ["Cl", "4e", 0.25, 0.25, 0], ["Cl", "4i", 0.1874, 0, 0.3591], ["Cl", "8j", 0.0615, 0.2372, 0.6724]], "relaxed_in": "r²SCAN+U+rVV10 (U = 1 eV on Cr)", "starting_structure": "a calculated one from the Alexandria database"}, "values": {"magnetic_order": "ferromagnetic", "kind_of_order_is_decided_in_this_method": false, "net_moment_μB_per_formula_unit": 4.0, "magnetisation_T": 0.12, "site_moments_μB": {"Cr": 3.44}, "list_of_orders": [{"order": "spins opposed in none of the Cr–Cr pairs at 7.16 Å, none at 7.27 Å and all at 8.86 Å", "energy_meV_per_magnetic_atom": -0.1}, {"order": "parallel spins", "energy_meV_per_magnetic_atom": 0}, {"order": "spins opposed in all of the Cr–Cr pairs at 7.16 Å, half at 7.27 Å and all at 8.86 Å", "energy_meV_per_magnetic_atom": 1.9}, {"order": "spins opposed in all of the Cr–Cr pairs at 7.16 Å, half at 7.27 Å and none at 8.86 Å", "energy_meV_per_magnetic_atom": 2.2}]}, "ground_state": {"method": "r²SCAN+U+rVV10", "program": "dft", "energy_above_hull_meV_per_atom": 21}, "notes_on_the_results": {"notes": ["By their coarse meshes of k-points, the list's energies can be several meV off.", "The crystal's relaxation began in space group P-3m1 with 15 atoms in the primitive cell, and didn't keep that symmetry.", "The magnetic order is undecided, since the lowest states are too close to rank with confidence. One of them has opposed spins and no net moment, and the values are for another.", "No state is clearly lower than this one, of those found from seven collinear starts. The list's distances and energies, per Cr, are from rougher runs with fewer k-points, on the structure relaxed from parallel spins. With the full k-points, and relaxed only where that promised a gain, the best other state lies 0.1 meV per Cr lower. That is so slight that parallel spins are shown by convention. The gap depends on the order: in r²SCAN+U+rVV10 and on the same k-points, another state, with opposed spins and no net moment, has a gap that is 0.17 eV wider. In the rougher runs, an opposed order at +2.2 meV per Cr has a gap in r²SCAN+U+rVV10 that is 0.34 eV wider than parallel spins'. The list leaves out further states, from +3.4 up.", "The electrons with a U may settle in several states, and this is the lowest that a search found in this cell. The orbitals with a U have less symmetry than the starting structure, and the atoms were free to follow."]}}